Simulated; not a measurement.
{"formula": "YAuSi", "space_group": "P-6m2", "property": "plasma frequency and Fermi velocity", "method": {"name": "r²SCAN", "program": "The DFT code and BoltzTraP2 26.3.1", "known_error": "In our tests on 28 metals, its plasma frequencies missed the measured ones by 13% in the median and were mostly too high, most of all in the magnets Fe and FeSn, at 1.7 and 2.6 times the measured."}, "notes": ["BoltzTraP2 interpolated the bands from 270 irreducible k-points. The sums over the Fermi surface are at 300 K, without spin–orbit coupling. The plasma frequency is Drude's, unscreened. All electrons are taken to have one mean free path λ, which isn't calculated. Correlations that make electrons heavier are left out."], "caution": "The crystal's structure or ground state is in some doubt; see the notes after the results.", "structure": {"cell": {"a": 4.219, "c": 4.044}, "sites": [["Y", "1a", 0, 0, 0], ["Au", "1d", "1/3", "2/3", 0.5], ["Si", "1f", "2/3", "1/3", 0.5]], "relaxed_in": "r²SCAN", "starting_structure": "a calculated one from the Alexandria database"}, "values": {"plasma_frequency_eV": 4.57, "rms_fermi_velocity_1e5_m_per_s": 5.79, "resistivity_times_mean_free_path_1e-16_ohm_m2": 15.1, "lowest_plasma_frequency_eV": 4.43, "highest_plasma_frequency_eV": 4.63, "resistivity_times_mean_free_path_along_best_axis_1e-16_ohm_m2": 14.0, "resistivity_times_mean_free_path_along_worst_axis_1e-16_ohm_m2": 15.8}, "ground_state": {"method": "r²SCAN", "program": "dft", "energy_above_hull_meV_per_atom": 8, "magnetic_order": "none"}, "notes_on_the_results": {"notes": ["The plasma frequency is 4.63 eV in the ab plane and 4.43 along c, with a root mean square of 4.57. On their own k-mesh, these sums have 0.49 states per eV and atom at the Fermi level.", "The resistivity times λ is 15.8 × 10⁻¹⁶ Ω m² in the ab plane and 14.0 along c, with a harmonic mean of 15.1.", "The remaining notes are on the crystal's structure and ground state.", "The crystal lies 8 meV per atom above another structure of this formula, a measured one (COD 1510299) in space group P6_3mc."]}, "run_times": {"this_property": ["r²SCAN single point with band energies, 3 runs (3 atoms, 10×10×10 k-mesh): from 13 s (bands at 112 k-points) to 16 s (bands at 270 k-points) on 4 vCPUs (Intel Xeon), summing to 44 s.", "BoltzTraP2, band interpolation and Boltzmann transport, 2 runs (3 atoms, 4 bands): 9 s (270 irreducible k-points) and 13 s (112 irreducible k-points) on 4 vCPUs (Intel Xeon).", "Together these used 4.4 vCPU-minutes."]}}